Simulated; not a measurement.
{"formula": "Y8Ag2Ga", "space_group": "C2/m", "property": "plasma frequency and Fermi velocity", "method": {"name": "r²SCAN", "program": "The DFT code and BoltzTraP2 26.3.1", "known_error": "In our tests on 28 metals, its plasma frequencies missed the measured ones by 13% in the median and were mostly too high, most of all in the magnets Fe and FeSn, at 1.7 and 2.6 times the measured."}, "notes": ["BoltzTraP2 interpolated the bands from 1403 irreducible k-points. The sums over the Fermi surface are at 300 K, without spin–orbit coupling. The plasma frequency is Drude's, unscreened. All electrons are taken to have one mean free path λ, which isn't calculated. Correlations that make electrons heavier are left out.", "These are the figures of the magnetic order that is given, and can change much with that order."], "caution": "The crystal's structure or ground state is in some doubt; see the notes after the results.", "structure": {"cell": {"a": 17.831, "b": 5.228, "c": 6.918, "beta": 107.41}, "sites": [["Y", "4i", 0.0918, 0, 0.4536], ["Y", "4i", 0.1679, 0, 0.9783], ["Y", "4i", 0.3024, 0, 0.6833], ["Y", "4i", 0.4707, 0, 0.2163], ["Ag", "4i", 0.3174, 0, 0.2814], ["Ga", "2a", 0, 0, 0]], "relaxed_in": "r²SCAN", "starting_structure": "a calculated one from the Alexandria database"}, "values": {"plasma_frequency_eV": 1.52, "rms_fermi_velocity_1e5_m_per_s": 2.06, "resistivity_times_mean_free_path_1e-16_ohm_m2": 46.8, "lowest_plasma_frequency_eV": 1.43, "highest_plasma_frequency_eV": 1.64, "resistivity_times_mean_free_path_along_best_axis_1e-16_ohm_m2": 42.6, "resistivity_times_mean_free_path_along_worst_axis_1e-16_ohm_m2": 50.6, "spin_polarisation_of_current_percent": 22}, "ground_state": {"method": "r²SCAN", "program": "dft", "energy_above_hull_meV_per_atom": 35, "magnetic_order": "ferromagnetic", "kind_of_order_is_decided_in_this_method": false}, "notes_on_the_results": {"notes": ["The plasma frequency is 1.64 eV at 3° from a, 1.49 at 3° from the normal to the ab plane and 1.43 along b, with a root mean square of 1.52.", "The resistivity times λ is 42.6 × 10⁻¹⁶ Ω m² at 3° from a, 48.1 at 3° from the normal to the ab plane and 50.6 along b, with a harmonic mean of 46.8.", "The mean plasma frequency is 1.19 eV for the majority spin and 0.95 eV for the minority spin, which add in squares. In these sums the two spins have 0.34 and 0.25 states per eV and atom, with root-mean-square velocities of 2.11 and 1.98 × 10⁵ m/s. With one relaxation time, the current's spin polarisation is 22%, in favour of the majority spin.", "The remaining notes are on the crystal's structure and ground state.", "DFT often gives a metal weak moments that the real one lacks, so this one's may not be real."]}, "run_times": {"this_property": ["r²SCAN single point with band energies, 8 runs (11 atoms, 315 k-points, spin-polarised): from 53 s (bands at 70 k-points) to 97 s (bands at 702 k-points) on 16 vCPUs (AMD EPYC), summing to 9.2 min.", "BoltzTraP2, band interpolation and Boltzmann transport, 4 runs (11 atoms, 15 bands): from 4 s (524 irreducible k-points) to 11 s (1,403 irreducible k-points) on 4 vCPUs (AMD EPYC), summing to 25 s.", "Together these used 2.5 vCPU-hours."]}}